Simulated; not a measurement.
{"formula": "GdAgS2", "space_group": "P4_12_12", "property": "orbital make-up of the electronic states", "method": {"name": "r²SCAN, with Löwdin's projections of the states", "program": "our DFT code", "known_error": "In our tests on 61 crystals, our DFT code and VASP agreed within 0.05 eV on a centre and 1 point on a share nine times in ten, but another choice of orbitals often changes a share by 10 to 60% of itself, and typically moves a centre by 0.1 eV, or by 0.3 for an early metal's d and 0.7 for a metal's p."}, "notes": ["Our DFT code projects the states on free atoms' orbitals, made orthogonal by Löwdin's method, and our own script averages over energy, so counts and shares are approximate.", "A shell's centre is the mean energy of the middle 80% of its filled states, over all its element's atoms, and its marks are the means around their 10% and 90% points. Its count includes its share of the bonds, so a formally empty shell has one too.", "r²SCAN puts Gd's filled 4f states about 3 eV too high, and its empty ones too low.", "Energies are from the valence-band top, and states are counted down to −12 eV, or −17 for Gd 5d and S 3p. A shell may have gaps between its marks, so its centre is a mean and needn't be a level. Weight in a distant band can pull a mark far out, and the centre too.", "The shares of the highest filled and the lowest empty state are means over any states that are degenerate with them. Those within 0.3 eV can differ, since a flatter band nearby can outweigh that state.", "The rest of the states lies in shells that aren't named, such as most elements' outer s, or in no orbital, as between the atoms. Most metals' empty p shells aren't projected on, so their neighbours' counts and shares take in part of that weight.", "The d shell of Gd is wide enough to take in part of the neighbours' states, so its weight in the filled states can be too high.", "These states are calculated without spin–orbit coupling, which would split Gd 4f.", "The remaining notes are on the crystal's structure and ground state.", "The gap in r²SCAN is typically 20 to 30% too narrow, by our tests.", "r²SCAN can choose the wrong magnetic order, or give one to a crystal that really has none."], "caution": "The crystal's structure or ground state is in some doubt; see the notes after the results.", "values": {"filled_shells": {"Ag 4d": {"electrons_per_atom": 9.8, "centre_eV": -3.47, "lower_mark_eV": -4.6, "upper_mark_eV": -1.8}, "Gd 5d": {"electrons_per_atom": 1.8, "centre_eV": null, "lower_mark_eV": null, "upper_mark_eV": -1.8}, "Gd 4f": {"electrons_per_atom": 7.1, "centre_eV": -4.91, "lower_mark_eV": -5.0, "upper_mark_eV": -4.7}, "S 3p": {"electrons_per_atom": 4.8, "centre_eV": -2.83, "lower_mark_eV": -4.7, "upper_mark_eV": -1.1}}, "shares_within_0.3_eV_of_the_valence_band_top_percent": {"S 3p": 60, "Ag 4d": 27, "Gd 5d": 2, "Gd 4f": 2, "the rest": 9}, "shares_within_0.3_eV_of_the_conduction_band_bottom_percent": {"Gd 4f": 90, "Gd 5d": 6, "S 3p": 1, "the rest": 3}, "shares_of_the_highest_filled_state_percent": {"S 3p": 60, "Ag 4d": 27, "Gd 5d": 3, "Gd 4f": 2, "the rest": 9}, "shares_of_the_lowest_empty_state_percent": {"Gd 4f": 54, "Gd 5d": 17, "S 3p": 4, "Ag 4d": 1, "the rest": 24}}, "structure": {"cell": {"a": 7.705, "c": 12.563}, "sites": [["Ag", "8b", 0.0188, 0.2615, 0.1891], ["Gd", "8b", 0.0012, 0.2502, 0.6275], ["S", "8b", 0.0227, 0.2275, 0.8489], ["S", "8b", 0.0287, 0.2782, 0.4065]], "relaxed_in": "r²SCAN", "starting_structure": "a measured one from the Crystallography Open Database"}, "ground_state": {"method": "r²SCAN", "program": "our DFT code", "energy_above_hull_meV_per_atom": 0, "magnetic_order": "antiferromagnetic"}, "notes_on_the_results": {"notes": ["Part of Gd 5d lies far down, among the s bands, which pull its lower mark down to −12.5 eV, and can pull its centre too, which comes out at −4.17 eV, so neither is given as a value.", "The remaining notes are on the crystal's structure and ground state.", "The crystal's relaxation began in space group P2_1 with 32 atoms in the primitive cell, and ended within 0.03 Å of the higher symmetry of space group P4_12_12.", "Only estimates put some other structures of this formula higher, so one may still be lower. They rest on stored DFT results in our DFT code's r²SCAN+rVV10, shifted by a fit to the scale of our DFT code's r²SCAN. Only the shift depends on structures that a learned potential relaxed."]}, "run_times": {"this_property": ["Our DFT code, r²SCAN single point with density of states (32 atoms, 48 k-points, 320-point k-mesh for the density of states, spin-polarised): 38 min on 16 vCPUs (Intel Xeon)."]}}